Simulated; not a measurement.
{"formula": "MoFe2Ni", "space_group": "I-4m2", "property": "Bader charges", "method": {"name": "r²SCAN, with Bader's analysis of the density", "program": "our DFT code", "known_error": "In our tests on over 100 crystals, our DFT code's and VASP's mean charges of an element differed by 0.01 e in the median, and by about 0.3 e at most, in perchlorates, where our DFT code's match a calculation with all the electrons."}, "notes": ["Sites are numbered by element in the order of the structure's list, and are given only where an element's atoms differ by 0.05 e or more.", "A Bader charge is not an oxidation state: in a salt it's usually smaller, and in an alloy it also counts how the atoms share the space.", "Our own script averages the atoms' charges, and gives any maximum of the density on a bond between two like atoms of a non-metal or metalloid to those atoms.", "Electrons between the atoms, as in an electride, count as an atom's unless the density has a maximum there.", "The remaining notes are on the crystal's structure and ground state.", "r²SCAN puts the magnetic metals Cr, Fe and Co too low in energy beside many of their compounds, so one that has been made can seem unstable, most of all where that element is among its competing phases.", "r²SCAN can give a metal moments that are too large, or that the real one lacks, and can choose the wrong order."], "values": {"mean_charges_e": {"Mo": 0.45, "Fe": 0.03, "Ni": -0.5}, "charges_of_unlike_sites_e": {"Fe1": 0.06, "Fe2": -0.01}, "mean_basin_volumes_Å3": {"Mo": 14.0, "Fe": 11.3, "Ni": 12.1}}, "structure": {"cell": {"a": 3.611, "c": 7.47}, "sites": [["Mo", "2a", 0, 0, 0], ["Fe", "2b", 0, 0, 0.5], ["Fe", "2c", 0, 0.5, 0.25], ["Ni", "2d", 0, 0.5, 0.75]], "relaxed_in": "r²SCAN", "starting_structure": "a calculated one from the Alexandria database"}, "ground_state": {"method": "r²SCAN", "program": "our DFT code", "energy_above_hull_meV_per_atom": 204, "magnetic_order": "ferrimagnetic"}, "run_times": {"this_property": ["Our DFT code, r²SCAN single point with Bader charges (4 atoms, 4,500 k-points, spin-polarised): 3.5 min on 4 vCPUs (Intel Xeon)."]}}